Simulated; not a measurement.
{"formula": "VWCr3", "space_group": "Cmcm", "property": "electric field gradients and quadrupole couplings", "method": {"name": "r²SCAN", "program": "dft", "known_error": "In our tests on 74 crystals, none a known magnet or with a U, 83 quadrupole couplings lay typically 10% from the measured ones, but small ones can be far off, and in four salts with nearly degenerate d orbitals Fe's Mössbauer splittings were mostly 1.6 to 3 times too large."}, "notes": ["The gradients are for atoms at rest. Vzz is the tensor's principal value of largest size. A coupling is the size of eQVzz/h, for the isotope's tabulated quadrupole moment Q (Stone, IAEA, INDC(NDS)-0833, 2021). A site's number counts its element's sites in the structure's order.", "Spin–orbit coupling is left out, which can move the gradients at and beside W. In our tests it moved some heavy elements' by next to nothing, and Bi's in Bi₂Se₃ by over half.", "We haven't compared a gradient at W with measurement, so the known error doesn't cover it.", "The gradients are those of the magnetic state, whose order, uneven filling of the orbitals or slight distortion can give a site a gradient or an asymmetry that the structure's symmetry forbids. Where it makes a site's atoms differ, the largest is given. An NQR line leaves out the hyperfine field of that order, which would split it.", "The remaining notes are on the crystal's structure and ground state.", "r²SCAN puts the magnetic metals Cr, Fe and Co too low in energy beside many of their compounds, so one that has been made can seem unstable, most of all where that element is among its competing phases.", "r²SCAN can give a metal moments that are too large, or that the real one lacks, and can choose the wrong order."], "caution": "Some of these results are doubtful; see the notes after them.", "values": {"sites": {"V": {"Vzz_1e21_V_per_m2": 0.45, "asymmetry": 0.07, "Vzz_axis": "along b", "isotope": "51V", "quadrupole_coupling_size_MHz": 0.566, "highest_NQR_line_MHz": 0.121}, "W": {"Vzz_1e21_V_per_m2": 1.88, "asymmetry": 0.14}, "Cr1": {"Vzz_1e21_V_per_m2": -0.65, "asymmetry": 0.92, "isotope": "53Cr", "quadrupole_coupling_size_MHz": 2.35, "highest_NQR_line_MHz": 1.33}, "Cr2": {"Vzz_1e21_V_per_m2": 0.45, "asymmetry": 0.03, "isotope": "53Cr", "quadrupole_coupling_size_MHz": 1.65, "highest_NQR_line_MHz": 0.823}, "Cr3": {"Vzz_1e21_V_per_m2": 0.56, "asymmetry": 0.92, "isotope": "53Cr", "quadrupole_coupling_size_MHz": 2.03, "highest_NQR_line_MHz": 1.15}}}, "structure": {"cell": {"a": 4.196, "b": 14.929, "c": 4.196}, "sites": [["V", "4c", 0, 0.1503, 0.25], ["W", "4c", 0, 0.3488, 0.25], ["Cr", "4c", 0, 0.5486, 0.25], ["Cr", "4c", 0, 0.7502, 0.25], ["Cr", "4c", 0, 0.9519, 0.25]], "relaxed_in": "r²SCAN", "starting_structure": "a calculated one from the Alexandria database"}, "ground_state": {"method": "r²SCAN", "program": "dft", "energy_above_hull_meV_per_atom": 101, "magnetic_order": "antiferromagnetic"}, "notes_on_the_results": {"notes": ["By Löwdin's projections, V's d orbitals hold 3.86 electrons, and dxy + dx²−y² − (dxz + dyz)/2 − dz² is +0.01, with z along the axis of Vzz. These counts move charge from anions to cations, so they compare only between sites with like neighbours, and to about 0.03 electron. A positive imbalance makes Vzz more positive, but uneven p orbitals, which aren't counted, often outweigh it.", "At W, Cr1, Cr2 and Cr3, a coarser mesh of k-points may change the gradient by up to a quarter, or by 0.04 × 10²¹ V/m² where it is small.", "Where the asymmetry is near 1, Vzz's sign and axis say little."]}, "run_times": {"this_property": ["r²SCAN single point with electric field gradients, 2 runs (20 atoms, spin-polarised): 64 s (324 k-points) and 1.9 min (726 k-points) on 16 vCPUs (Intel Xeon).", "r²SCAN single point (20 atoms, 336 k-points, spin-polarised): 79 s on 16 vCPUs (Intel Xeon).", "Together these used 68 vCPU-minutes."]}}